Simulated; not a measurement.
{"formula": "CsRb2InI4", "space_group": "P2/m", "property": "spin–orbit splittings at the band edges", "method": {"name": "r²SCAN with spin–orbit coupling", "program": "dft", "known_error": "In our tests on 11 semiconductors with no atom heavier than tellurium, r²SCAN's split-off energies were typically 5% under the measured ones (in Carrier and Wei, arXiv:cond-mat/0403409), while its gaps are usually too narrow, and its spin splittings have had only one test against measurement (Sakano et al., arXiv:1205.3005)."}, "notes": ["The bands, and so the gap, were made self-consistent with spin–orbit coupling, with no atom moved.", "The crystal has an inversion, which with time reversal keeps every level twofold, so no band's spins are split.", "Coordinates of k are in the reciprocal axes of the conventional cell.", "The remaining notes are on the crystal's structure and ground state.", "The gap of a halide in r²SCAN+rVV10 is typically 25 to 35% too narrow, by our tests."], "values": {"r²SCAN_gap_without_the_coupling_eV": 3.33, "r²SCAN_gap_with_the_coupling_eV": 3.23, "valence_top_at": "zone-boundary point k = (0.5, 0, 0)", "conduction_bottom_at": "zone-boundary point k = (0, 0, 0.5)", "valence_spin_splitting_meV": 0, "valence_spin_splitting_coefficient_α_eV_Å": 0, "conduction_spin_splitting_meV": 0, "conduction_spin_splitting_coefficient_α_eV_Å": 0}, "structure": {"cell": {"a": 8.964, "b": 5.161, "c": 8.942, "beta": 109.36}, "sites": [["Cs", "1a", 0, 0, 0], ["Rb", "1e", 0.5, 0.5, 0], ["Rb", "1g", 0.5, 0, 0.5], ["In", "1f", 0, 0.5, 0.5], ["I", "2m", 0.2453, 0, 0.7353], ["I", "2n", 0.2548, 0.5, 0.2662]], "relaxed_in": "r²SCAN+rVV10", "starting_structure": "a calculated one from the Alexandria database"}, "ground_state": {"method": "r²SCAN+rVV10", "program": "dft", "energy_above_hull_meV_per_atom": 43, "magnetic_order": "none"}, "notes_on_the_results": {"notes": ["Without the coupling, neither edge is a threefold level that lies clear of the other bands, so no split-off energy is given."]}, "run_times": {"this_property": ["r²SCAN single point, 2 runs (8 atoms): 16 s (32 k-points) and 22 s (120 k-points) on 4 vCPUs (Intel Xeon).", "r²SCAN single point with band energies, 2 runs (8 atoms, 32 k-points): 14 s (bands at 17 k-points) and 23 s (bands at 47 k-points) on 4 vCPUs (Intel Xeon).", "r²SCAN+SOC single point with band energies (8 atoms, 32 k-points, with a search for the band edges over many further k-points): 12 s on 16 vCPUs (Intel Xeon).", "Together these used 8.2 vCPU-minutes."]}}